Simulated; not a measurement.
{"formula": "GdPdIn", "space_group": "P-62m", "property": "Mössbauer parameters", "of": {"nucleus": "155Gd"}, "method": {"name": "r²SCAN", "program": "dft", "known_error": "In our tests its isomer shifts missed 17 measured ones by 0.02 mm/s on average, of a range of 0.7."}, "notes": ["The parameters are for atoms at rest. Velocities are for the γ ray of 86.5 keV. The coupling is eQVzz, for the ground level's tabulated quadrupole moment Q of +1270 mb (Stone, IAEA, INDC(NDS)-0833, 2021).", "The isomer shift is against a source in SmPd₃, from the density at the nucleus by a straight line that is fitted to the measured shifts of 17 sites. Thirteen of those sites are in closely related silicides, and none is in an oxide. In our tests on three metals, Vzz was 0.4 to 1.6 times the measured one.", "Spin–orbit coupling is left out, which can move the gradients at and beside Gd and In. In our tests it moved some heavy elements' by next to nothing, and Bi's in Bi₂Se₃ by over half.", "The gradients are those of the magnetic state, whose order, uneven filling of the orbitals or slight distortion can give a site a gradient or an asymmetry that the structure's symmetry forbids.", "The remaining notes are on the crystal's structure and ground state.", "r²SCAN can choose the wrong magnetic order in a metal."], "structure": {"cell": {"a": 7.685, "c": 3.906}, "sites": [["Gd", "3f", 0.4095, 0, 0], ["Pd", "1a", 0, 0, 0], ["Pd", "2d", "1/3", "2/3", 0.5], ["In", "3g", 0.7441, 0, 0.5]], "relaxed_in": "r²SCAN", "starting_structure": "a calculated one from the Materials Project"}, "values": {"sites": {"Gd": {"isomer_shift_mm_per_s": 0.35, "quadrupole_coupling_mm_per_s": 1.37, "Vzz_1e21_V_per_m2": 3.12, "asymmetry": 0.65, "Vzz_axis": "at right angles to c (towards a neighbouring Pd)"}}}, "ground_state": {"method": "r²SCAN", "program": "dft", "energy_above_hull_meV_per_atom": 0, "magnetic_order": "ferromagnetic"}, "notes_on_the_results": {"notes": ["No hyperfine field is given, since in our tests at Eu and Gd its contact part was 3 to 8 times the whole measured field."]}, "run_times": {"this_property": ["r²SCAN single point with electric field gradients, 2 runs (9 atoms, spin-polarised): 1.7 min (1,296 k-points) and 3.0 min (2,541 k-points) on 16 vCPUs (AMD EPYC)."]}}